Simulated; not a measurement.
{"formula": "TaCo2Zn", "space_group": "Fm-3m", "property": "altermagnetism and spin splitting", "method": {"name": "r²SCAN", "program": "dft", "known_error": "Its classing of a given order agreed with a second analysis for all 137 antiferromagnets in our tests, so it is as sure as the calculated order and structure."}, "notes": ["The values leave out spin–orbit coupling.", "The remaining notes are on the crystal's structure and ground state.", "r²SCAN can give a metal moments that are too large, or that the real one lacks, and can choose the wrong order."], "caution": "The crystal's structure or ground state is in some doubt; see the notes after the results.", "structure": {"cell": {"a": 5.904}, "sites": [["Ta", "4a", 0, 0, 0], ["Co", "8c", 0.25, 0.25, 0.25], ["Zn", "4b", 0.5, 0.5, 0.5]], "relaxed_in": "r²SCAN", "starting_structure": "a calculated one from the Materials Project"}, "values": {"is_altermagnet": false, "largest_spin_moment_within_a_sphere_μB": 1.27}, "ground_state": {"method": "r²SCAN", "program": "dft", "energy_above_hull_meV_per_atom": 0, "magnetic_order": "antiferromagnetic"}, "notes_on_the_results": {"notes": ["In the calculated order, spins are opposed in 1/3 of the Co–Co pairs at 2.95 Å and in 2/3 at 4.17 Å. The real crystal's pattern can be another.", "It isn't an altermagnet, since a translation takes one spin's atoms to the other's, which makes the two spins' bands the same at every k-point. None of the orders that were searched is one.", "The remaining notes are on the crystal's structure and ground state.", "In its magnetic order, a distortion strains the crystal by up to 2.5%, which is averaged out in the structure that is given."]}}